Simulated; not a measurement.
{"formula": "Ra2Sn", "space_group": "Fm-3m", "property": "Mössbauer parameters", "of": {"nucleus": "119Sn"}, "method": {"name": "r²SCAN", "program": "dft", "known_error": "In our tests its isomer shifts missed 27 measured ones by 0.12 mm/s on average, and its splittings were typically a quarter off, and too large for tin(II)."}, "notes": ["The parameters are for atoms at rest. Velocities are for the γ ray of 23.87 keV.", "The isomer shift is against CaSnO₃ or SnO₂, from the density at the nucleus by a straight line that is fitted to the measured shifts of 27 sites. How well it ranks similar crystals hasn't been tested.", "The values leave out spin–orbit coupling.", "The remaining notes are on the crystal's structure and ground state.", "Nearly all the compounds of Ra from which the hull is built are copies of like elements' compounds, so a missing competing phase is likelier than usual."], "caution": "The crystal's structure or ground state is in some doubt; see the notes after the results.", "values": {"sites": {"Sn": {"isomer_shift_mm_per_s": 1.89, "quadrupole_splitting_mm_per_s": 0}}}, "structure": {"cell": {"a": 8.656}, "sites": [["Ra", "8c", 0.25, 0.25, 0.25], ["Sn", "4a", 0, 0, 0]], "relaxed_in": "r²SCAN", "starting_structure": "a guess, made by putting other elements into another crystal's structure, with its cell estimated from like compounds, by learned potentials and a fit to DFT's volumes"}, "ground_state": {"method": "r²SCAN", "program": "dft", "energy_above_hull_meV_per_atom": 32, "magnetic_order": "none"}, "notes_on_the_results": {"notes": ["By Löwdin's projections, Sn's valence shell holds 1.34 s and 3.30 p electrons. These counts move charge from anions to cations, so they compare only between sites with like neighbours, and to about 0.03 electron. In a few test crystals an s electron was worth about +3.6 mm/s of shift, and a p electron −0.4.", "The remaining notes are on the crystal's structure and ground state.", "The crystal lies 32 meV per atom above another structure of this formula, one built by analogy with a form of Ba₂Sn, in space group Pnma.", "In r²SCAN, a gap as narrow as this crystal's is often half the real one, or less."]}, "run_times": {"this_property": ["r²SCAN single point with electric field gradients (3 atoms, 6×6×6 k-mesh): 7 s on 4 vCPUs (Intel Xeon).", "r²SCAN single point (3 atoms, 6×6×6 k-mesh): 5 s on 4 vCPUs (AMD EPYC).", "Together these used 48 vCPU-seconds."]}}